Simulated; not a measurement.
{"step": "Mo(PF3)6* → Mo(PF3)5* + PF3*", "covered_by": "PF3*, 3 in the cell, or 1.7 a nm²", "face": "Mo(110)", "about": "Part of a network of reactions for the thermal atomic layer deposition of Mo on itself. The slab was cut from the crystal at rev-vdW-DF2's lattice (a = 3.149 Å), and is 6.7 Å thick, with its lowest 50% of atoms held. In rev-vdW-DF2's tests of this slab with Cl, CO and an adatom, a finer k-mesh than the energies' moved an energy of adsorption by up to 0.03 eV (1.5%), a wider cell (where the site was the same) by 0.02 eV (0.8%), and more held layers by 0.02 eV (0.9%), where the percentages are of those energies' mean size. ", "method": "Plane-wave PAW DFT in our DFT code. rev-vdW-DF2 made the structures and vibrations, from starts that learned potentials proposed, and r²SCAN+rVV10, optB88-vdW and RPBE are single points on those structures. optB88-vdW is close kin to rev-vdW-DF2, so their agreement shows little. RPBE has no dispersion, so it binds large fragments too weakly, to the slab and to each other. A star marks what is adsorbed. Energies are electronic, with no zero-point energy unless they say so. PET-MAD ran with D3 dispersion. The slab is Mo100, with its lowest 50 atoms held, in a cell of 1.75 nm² by 27.5 Å, with a dipole correction. Its k-mesh is 2×2 shifted for structures and 3×3 for energies, which are extrapolated from a Gaussian smearing of 0.2 eV. Each energy had a search for lower electronic states. rev-vdW-DF2's also tested for a magnet, and the other methods have spin only where it found one. In a bond or a structure the slab's atoms are marked (s) and the layer's (l), and z is from the slab's highest atom under the layer alone. Atoms count as bonded within 1.22 times the sum of their covalent radii plus 0.1 Å, and hollows of different stacking aren't told apart. Wavenumbers are with the slab held still, so by the reduced mass the stretch of a bond to one of its atoms is too low, by up to about half where that atom is much the lighter. The layer is held still too, so the stretch of a heavy atom's bond to one of its light atoms can be several times too low. The layer's copies are spectators, and whatever the equation names is added to them. Every structure has that same count, which stay whole on the slab but are arranged anew, and its energy is taken against the layer alone, as its own search arranged it, which needn't be the lowest way. What is added can squeeze the spectators into the rest of a small cell, which can cost more than on a wide face at this coverage. Only a metal atom that is added, bare or in a complex, may bond to spectators, and not if one of its ligands is their like. Any other bond to one counts as another species, and so as another step. Whether such a layer would form, or last at a process's temperature, isn't tested here. Each reactant and product is at its lowest found, in a cell of its own with the whole layer. But Mo(PF3)6* was sought by landing the free molecule, so a lower form may lie behind a barrier. A path may pass through such a form, and the values still count from the given one.", "the_layer_alone_in_rev-vdW-DF2": {"copies_by_their_bonds": {"P to 2 Mo": 2, "P to 1 Mo": 1}}, "search": "The learned potential PET-MAD began 36 scans and 80 guesses with the bonds half made, tried tops in 64 further arrangements of the spectators, and refined the lowest. DFT tried 2 of its lowest paths, and a lower one may exist. Moves between sites, of the spectators too, are taken to be faster than the step.", "known_errors": ["Against 15 barriers of small molecules on Ru, Rh, Ir and NiAl, derived from measurements (three are those of functionals that match molecular beams, one of them RPBE), the mean absolute error was 0.41 eV (46% of the mean size) in rev-vdW-DF2, 0.50 (55%) in r²SCAN+rVV10, 0.35 (39%) in optB88-vdW and 0.16 (18%) in RPBE. On average rev-vdW-DF2 put the 7 from the gas 0.56 eV (77%) too low, the 5 splittings on the surface 0.29 eV (31%) too low and the 3 recombinations 0.28 eV (22%) too high. In rev-vdW-DF2, 29 differences between them of over 0.2 eV (0.87 on average) were 58% off, and 86% had the right sign. So rev-vdW-DF2 missed our pass mark (0.2 eV and 25%, with differences under 50% off and 85% right in sign). RPBE met it. Trends between faces are barely tested. No measured case had a halogen, a precursor or a large ligand, or was on Mo or a silicide.", "In all 26 whole reactions that were checked against tabulated enthalpies (of metal halides, carbonyls and RuO₄), all four methods put the way from the gaseous precursor to the film too far uphill, by a mean 1.6 to 1.9 eV a molecule (47% to 57% of the mean size). Their spread doesn't show this error, and how it's shared among the steps is unknown.", "That check is of clean faces. Among spectators only two values were checked, water's binding among O on Ru and CO's barrier to burning among O on Rh (with 0.44 of a layer, against the measured 0.5), and the mean absolute error was 0.18 eV (20% of the mean size) in rev-vdW-DF2, 0.33 (37%) in r²SCAN+rVV10, 0.18 (21%) in optB88-vdW and 0.27 (30%) in RPBE. These are too few for a pass.", "A lower arrangement may exist. A fragment that is no step's reactant has seldom had such a start.", "Of 161 random states and tops on covered faces, a search twice as long from another seed found one lower by over 0.1 eV for 29 (18%), by 1.12 eV at most, and only a higher one for 25. It found one for 1 of the 2 that had none.", "In 14 random cases with no spin in the narrower cells, VASP's r²SCAN+rVV10 gave the saddles' heights over their two ends within 0.008 eV of this program's on average (1.0% of their mean size), and 0.04 eV at worst."], "outcome": "On the lowest proposed path DFT couldn't converge this step's saddle, so the barrier is only an estimate, which may be too high or too low. The top is no stationary point: DFT relaxed it with its reacting coordinates held where PET-MAD's path was highest, and with springs on any other bond within the adsorbate that was about to part. Its distances from the slab were held too, as a first relaxation slid away from that point or was otherwise unsound. ", "in_rev-vdW-DF2": {"apart": {"Mo(PF3)6*": "no bond to the slab"}, "at_the_top": {"bonds_to_the_slab_Å": {"F2–Mo(s)": [2.48], "F10–Mo(s)": [2.36], "F12–Mo(s)": [2.5], "F22–Mo(s)": [2.44]}, "own_bonds_Å": {"Mo1–P3": 2.31, "F2–P3": 1.63, "P3–F4": 1.6, "P3–F5": 1.57, "Mo1–P7": 2.38, "F6–P7": 1.57, "P7–F8": 1.58, "P7–F9": 1.57, "F10–P11": 1.65, "P11–F12": 1.64, "P11–F13": 1.62, "Mo1–P15": 2.25, "F14–P15": 1.59, "P15–F16": 1.58, "P15–F17": 1.58, "Mo1–P19": 2.38, "F18–P19": 1.58, "P19–F20": 1.57, "P19–F21": 1.58, "Mo1–P23": 2.3, "F22–P23": 1.63, "P23–F24": 1.61, "P23–F25": 1.58}, "bader_charge_e": -0.77, "bader_charges_e": {"Mo1": 0.59, "F2": -0.83, "P3": 2.12, "F4": -0.82, "F5": -0.78, "F6": -0.79, "P7": 2.27, "F8": -0.79, "F9": -0.78, "F10": -0.81, "P11": 2.02, "F12": -0.81, "F13": -0.79, "F14": -0.79, "P15": 2.23, "F16": -0.79, "F17": -0.79, "F18": -0.79, "P19": 2.27, "F20": -0.78, "F21": -0.79, "F22": -0.83, "P23": 2.09, "F24": -0.83, "F25": -0.78}, "work_function_eV": {"the_layer_alone": 5.26, "with_it": 5.2}, "to_the_nearest_spectators_Å": ["F5–F(l) 2.89", "F12–F(l) 2.93", "F22–P(l) 3.88"]}}, "notes": ["The clean face's top is no saddle.", "In RPBE the reactant lies above the free molecule at this structure, so barriers and rates from that state mean little there."], "run_times": ["a search for a fragment's layers with the learned potential PET-MAD (156 atoms): 5,656 s on 16 vCPUs (Intel Xeon).", "anneals by molecular dynamics, and relaxations with a learned potential, and not DFT (112 atoms): 34 s on one shared H100.", "relaxations with a learned potential, and not DFT (112 atoms): 2 s on one shared H100.", "rev-vdW-DF2 relaxation of a slab in our DFT code, 4 runs (112 atoms): 220 to 650 s each on 16 vCPUs (AMD EPYC, Intel Xeon).", "rev-vdW-DF2 single point on a slab in our DFT code, with a search for lower electronic states, 2 runs (112 atoms): 70 to 520 s each on 16 vCPUs (AMD EPYC).", "a search for a fragment's poses with the learned potential PET-MAD (125 atoms): 867 s on 16 vCPUs (AMD EPYC).", "a search for a step's saddles with the learned potential PET-MAD, 2 runs (125 to 137 atoms): 6,509 to 8,268 s each on 16 vCPUs (AMD EPYC, Intel Xeon).", "a search for a fragment's poses among spectators with the learned potential PET-MAD (137 atoms): 1,088 s on 16 vCPUs (Intel Xeon).", "rev-vdW-DF2 search for a saddle and its ends in our DFT code, with the learned potential PET-MAD choosing the steps (137 atoms): 22,557 s on 16 vCPUs (Intel Xeon).", "a run of our DFT code that needed more memory, 2 runs (112 to 137 atoms): 326 to 422 s each on 16 vCPUs (AMD EPYC, Intel Xeon).", "rev-vdW-DF2 single point on a slab in our DFT code, with a search for lower electronic states, 2 runs (112 to 137 atoms): 251 to 312 s each on 32 vCPUs (AMD EPYC).", "r²SCAN+rVV10 single point on a slab in our DFT code, with a search for lower electronic states, 2 runs (112 to 137 atoms): 398 to 580 s each on 16 vCPUs (AMD EPYC, Intel Xeon).", "optB88-vdW single point on a slab in our DFT code, with a search for lower electronic states, 2 runs (112 to 137 atoms): 135 to 211 s each on 16 vCPUs (AMD EPYC, Intel Xeon).", "RPBE single point on a slab in our DFT code, with a search for lower electronic states, 2 runs (112 to 137 atoms): 99 to 166 s each on 16 vCPUs (AMD EPYC, Intel Xeon).", "rev-vdW-DF2 relaxation of a held top in our DFT code, with the learned potential PET-MAD choosing the steps (137 atoms): 1,188 s on 16 vCPUs (Intel Xeon).", "rev-vdW-DF2 force constants of an adsorbate by finite differences in our DFT code, 5 runs (137 atoms): 1,655 to 5,821 s each on 16 vCPUs (Intel Xeon)."]}